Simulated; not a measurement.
{"formula": "PrRh3B", "space_group": "Pm-3m", "property": "magnetic ground state among collinear orders", "method": {"name": "r²SCAN", "program": "our DFT code", "known_error": "On metals with no moment on V to Ni or in an f shell in our tests, it told rightly whether a magnet has a net moment or is an antiferromagnet in 4 of 7, gave moments to 7 of 18 that have no magnetic order, and made weak magnets' moments several times too large. Its competing phases and elements may have used one too. Put on one zero, their energies agreed within 0.13 meV per atom in nine of ten, but about one magnetic run in fifty ended in another state."}, "notes": ["The moments are spins alone, and a site's is that within a sphere whose radius is about 0.4 of its atom's shortest bond.", "Pr is calculated as trivalent, with its 4f electrons held in the core, so their moment and levels are left out. Its PAW file is pslibrary's, regenerated with an added f projector that was set by agreement with VASP."], "caution": "Some of these results are doubtful; see the notes after them.", "structure": {"cell": {"a": 4.246}, "sites": [["Pr", "1a", 0, 0, 0], ["Rh", "3c", 0, 0.5, 0.5], ["B", "1b", 0.5, 0.5, 0.5]], "relaxed_in": "r²SCAN", "starting_structure": "a measured one from the Crystallography Open Database"}, "values": {"magnetic_order_without_4f_moments": "ferromagnetic", "kind_of_order_is_decided_in_this_method": false, "net_moment_without_4f_moments_μB_per_formula_unit": 0.62, "magnetisation_without_4f_moments_T": 0.094, "site_moments_without_4f_moments_μB": {"Rh": 0.22}, "spin_polarisation_at_fermi_level_percent_without_4f_moments": -20, "list_of_orders": [{"order": "parallel spins", "energy_meV_per_magnetic_atom": 0}, {"order": "no moments", "energy_meV_per_magnetic_atom": 3.7}]}, "measured": ["Measurements find no magnetic order, down to 2 K, by magnetic susceptibility and magnetisation, on a polycrystal (Joshi et al., arXiv:0909.0460, 2009). The calculation holds the 4f electrons of Pr in the core, and so leaves out their moments."], "ground_state": {"method": "r²SCAN", "program": "our DFT code", "energy_above_hull_meV_per_atom": 0}, "notes_on_the_results": {"notes": ["By their coarse meshes of k-points, the list's energies can be several meV off.", "The polarisation is averaged over about 0.1 eV, and is negative since it favours the minority spin.", "The magnetic order is undecided, since the lowest states are too close to rank with confidence. One of them has no moments, and the values are for another. DFT often gives a metal weak moments, outside its 4f shells, that the real one lacks, so this one's may not be real.", "This is the lowest state found from six collinear starts. The list's distances and energies, per Rh, are from rougher runs with fewer k-points, on the structure relaxed from parallel spins. With the full k-points, and relaxed only where that promised a gain, the best other state lies 2.6 meV per Rh higher."]}}